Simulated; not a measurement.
{"material": "HfO2 with Ca on 3.12% of the cation sites and Mo on 3.12% of the cation sites, stress-free", "series": ["Fluorite oxides with 1 Ca on cation sites and 1 Mo on cation sites, in a cell of 32 formula units, stress-free: the host changes", "HfO2 with 1 X on cation sites and 1 Mo on cation sites, in a cell of 32 formula units, stress-free: the element X changes", "HfO2 with n Ca on cation sites and n Mo on cation sites, in a cell of 32 formula units, stress-free: the number n changes"], "method": "Plane-wave PAW DFT in our DFT code, with static nuclei, in a neutral periodic cell of 32 formula units, Hf30CaMoO64. Structures were searched with the learned potential PET-MAD, which also proposed the steps, and relaxed on r²SCAN+rVV10's forces at the k-point (¼, ¼, ¼). Values in r²SCAN, PBEsol and LDA are each relaxed again in that functional, on its own lattice, and HSE06's are single points on the r²SCAN+rVV10 structures. Energies, gaps and charges are taken on four k-points that include Γ, after a search for lower electronic states, which also tries spin in the main method, and in the others if the gap is narrow. A gap is between the last filled and the first empty level there, a defect's included. The smooth cutoff is centred at 570 eV, or 510 eV in HSE06. The cell's edges are free and its angles held. The polar phase's long axis is a, its polar and spacer layers alternate along b, and its polar axis is c. Space groups are those of the pure oxides. The starting state was tested for a plateau by relaxing its atoms further, towards 0.001 eV/Å, and then its cell if they moved, and any fall of over 0.5 meV per formula unit was kept. The reversed states and any minimum on a route weren't tested so. The cations are in one fixed quasi-random arrangement. Coordinations are Hoppe's effective ones, with their weighted bond lengths. The dopants' and vacancies' sites aren't searched again in the reversed state, so it can differ in energy. Uniform reversal is a climbing elastic band on which the rows of anions along c are held in step, as is the ions' net shift along a and b. The atoms are otherwise free. A barrier is its top over the starting state. That top wasn't tested for a second unstable direction, so a lower way may lie beside it. The polarisation is half the charge that a reversal moves along c, by Berry phases. Those phases, and the images' and the reversed state's energies, are at (¼, ¼, ¼). The steepest slope is the field along c at which the band's own path would run downhill throughout. Nothing is relaxed in a field, so it only estimates the intrinsic coercive field. Real films switch by nuclei and moving walls, at lower fields. The free path holds no atoms, and its barrier depends on the cell's size. It was searched with PET-MAD, on which its way between the saddles rests. The other methods have only the saddle that is highest in the main one.", "known_errors": ["The checks against measurements give mean differences, for r²SCAN+rVV10 unless another method is named. Our marks were set beforehand. A value's is in brackets, and changes between compositions or stresses have to be within 50% of their size, with 80% going the right way.", "The polarisation by the tetragonal route, against spontaneous ones inferred from Y-doped HfO2 films: 12% off on 3 values (mark 20%). This met our marks.", "That polarisation, against √3 times the remanent one of (111) HfO2 films with Ce, Y or Zr: 2.1 times as large on 5 values (mark 20%); the changes are 46% off; 2 of 2 go the right way. This missed our marks. A remanent value counts only the part of a film that is polar and switches.", "The steepest slope of a uniform reversal's energy against its polarisation, on the route where it's least, against the coercive fields along c of (111) HfO2 films with Ce, Y or Zr: 7.7 times as large on 5 values (mark 50%). This missed our marks. Films switch by nuclei and moving walls.", "Barriers have no measured values. Other dopants weren't checked, nor the effects of vacancies or strain.", "VASP's r²SCAN+rVV10 differs by 4% on 22 barriers (of 74 meV per formula unit on average).", "In undoped crystals, on 24 barriers (of 106 meV per formula unit on average), the differences from the RPA are 5% for r²SCAN+rVV10, 7% for r²SCAN, 5% for PBEsol, 9% for LDA and 12% for HSE06.", "The free path is searched twice, the second time harder, and the lower sound one is kept. ", "Our DFT code warns that the Berry phases' mesh is coarse, but 2×2×4 k-points changed 15 polarisations by 0.3% at most.", "Another quasi-random arrangement of the dopants changed 48 uniform barriers by 11% on average, and 37 meV per formula unit at most."], "starting_state": {"r²SCAN+rVV10": {"a_b_c_A": [5.237, 5.022, 5.051], "volume_per_cation_site_A3": 33.21, "by_element": {"Ca": {"coordination": 6.8, "bond_A": 2.291, "bader_charge_e": 1.58}, "Hf": {"coordination": 6.7, "bond_A": 2.129, "bader_charge_e": 2.73}, "Mo": {"coordination": 6.1, "bond_A": 1.965, "bader_charge_e": 2.85}, "O": {"coordination": 3.3, "bond_A": 2.121, "bader_charge_e": -1.35}}, "mean_anion_shifts_from_fluorite_A": {"tetragonal_along_a": 0.354, "polar_along_c": 0.284, "antipolar_along_c": 0.285}}, "gap_eV": {"r²SCAN+rVV10": 2.01, "HSE06": 2.99}}, "uniform_reversal": {"by the tetragonal structure": {"motion": "The threefold oxygens go back through their fluorite sites, and the same layers end polar.", "barrier_meV_per_formula_unit": {"r²SCAN+rVV10": 61.1, "r²SCAN": 56.7, "PBEsol": 57.9, "LDA": 59.0, "HSE06": 50.4}, "polarisation_uC_per_cm2": {"r²SCAN+rVV10": 53.4, "r²SCAN": 50.8, "PBEsol": 53.7, "LDA": 56.6}, "steepest_slope_as_a_field_there_and_back_MV_per_cm": {"r²SCAN+rVV10": [15.9, 13.9], "r²SCAN": [15.1, 12.5], "PBEsol": [15.2, 13.6], "LDA": [15.5, 14.2]}, "reversed_state's_energy_meV_per_formula_unit": {"r²SCAN+rVV10": -4.0, "r²SCAN": -4.2, "PBEsol": -3.5, "LDA": -3.1}, "r²SCAN+rVV10": {"tetragonal_minimum": "yes", "anions'_mean_travel_against_the_cations_A": 0.568, "effective_charge_of_an_anion_over_that_travel_e": -1.95, "images": {"charge_switched_uC_per_cm2": [0.0, 7.7, 15.1, 22.7, 30.6, 40.3, 48.5, 60.4, 71.0, 81.9, 90.8, 98.8, 106.9], "energy_meV_per_formula_unit": [0.0, 9.9, 32.7, 54.0, 61.1, 53.0, 45.7, 51.7, 57.3, 48.9, 27.3, 5.7, -4.0], "largest_force_left_eV_per_A": 0.06}}, "top": {"r²SCAN+rVV10": {"a_b_c_A": [5.225, 5.06, 5.064], "volume_per_cation_site_A3": 33.46, "by_element": {"Ca": {"coordination": 7.3, "bond_A": 2.326, "bader_charge_e": 1.59}, "Hf": {"coordination": 6.3, "bond_A": 2.121, "bader_charge_e": 2.73}, "Mo": {"coordination": 4.2, "bond_A": 1.825, "bader_charge_e": 2.83}, "O": {"coordination": 3.1, "bond_A": 2.107, "bader_charge_e": -1.35}}, "mean_anion_shifts_from_fluorite_A": {"tetragonal_along_a": 0.306, "polar_along_c": 0.115, "antipolar_along_c": 0.093}}, "gap_eV": {"r²SCAN+rVV10": 2.43, "HSE06": 3.45}}}, "with the layers changing roles": {"motion": "The spacer layers turn polar as the polar ones turn into spacers. Halfway is the Pbcn structure, or the tetragonal one where the antipolar shift vanishes.", "barrier_meV_per_formula_unit": {"r²SCAN+rVV10": 76.0, "r²SCAN": 48.5, "PBEsol": 73.0, "HSE06": 33.8}, "HSE06_along_the_band": {"about": "The r²SCAN+rVV10 top is image 8, where the start is 0. HSE06 was run on each inner image whose r²SCAN+rVV10 energy over the start is positive and exceeds 80% of HSE06's at that top, and its highest counts as its top. Its own path wasn't relaxed.", "energy_by_image_meV_per_formula_unit": {"2": 19.5, "3": 27.2, "4": 20.2, "5": 2.4, "6": -12.7, "7": 5.7, "8": 29.0, "9": 33.8, "10": 22.5}}, "another_way": "In r²SCAN+rVV10 this band keeps an antipolar shift halfway, as the Pbcn structure does. A second band to the same state, begun by the tetragonal structure, has a barrier of 64.0 meV per formula unit. So this route's other values aren't for the lowest way to that state.", "polarisation_uC_per_cm2": {"r²SCAN+rVV10": 53.5, "r²SCAN": 50.9, "PBEsol": 53.7, "LDA": 56.6}, "steepest_slope_as_a_field_there_and_back_MV_per_cm": {"r²SCAN+rVV10": [12.9, 13.6], "r²SCAN": [17.6, 12.6], "PBEsol": [12.3, 12.9]}, "reversed_state's_energy_meV_per_formula_unit": {"r²SCAN+rVV10": 0.7, "r²SCAN": 0.7, "PBEsol": 0.6, "LDA": 0.5}, "no_field": "In LDA the band takes another way, or is too irregular for one.", "antipolar_shift_near_halfway_A": {"r²SCAN+rVV10": 0.4, "r²SCAN": 0.4, "PBEsol": 0.4, "LDA": 0.03}, "r²SCAN+rVV10": {"anions'_mean_travel_against_the_cations_A": 0.568, "effective_charge_of_an_anion_over_that_travel_e": -1.95, "images": {"charge_switched_uC_per_cm2": [0.0, 10.3, 31.9, 40.6, 48.6, 53.4, 57.8, 66.0, 74.7, 85.2, 96.7, 107.0], "energy_meV_per_formula_unit": [0.0, 13.6, 42.6, 64.1, 69.9, 64.9, 58.4, 67.1, 76.1, 68.8, 45.0, 14.2, 0.7], "largest_force_left_eV_per_A": 0.06}}, "top": {"r²SCAN+rVV10": {"a_b_c_A": [5.524, 4.994, 5.126], "volume_per_cation_site_A3": 35.35, "by_element": {"Ca": {"coordination": 6.2, "bond_A": 2.287, "bader_charge_e": 1.59}, "Hf": {"coordination": 5.8, "bond_A": 2.085, "bader_charge_e": 2.73}, "Mo": {"coordination": 5.3, "bond_A": 1.893, "bader_charge_e": 2.9}, "O": {"coordination": 2.8, "bond_A": 2.076, "bader_charge_e": -1.35}}, "mean_anion_shifts_from_fluorite_A": {"tetragonal_along_a": 0.486, "polar_along_c": -0.075, "antipolar_along_c": 0.318}}, "gap_eV": {"r²SCAN+rVV10": 2.56, "HSE06": 3.56}}}, "across the cation planes": {"motion": "The threefold oxygens go on through a plane of cations, by the Pbcm structure. That moves charge the opposite way to the other two routes.", "barrier_meV_per_formula_unit": {"r²SCAN+rVV10": 159.1, "r²SCAN": 172.1, "PBEsol": 159.0, "LDA": 155.3, "HSE06": 187.6}, "polarisation_uC_per_cm2": {"r²SCAN+rVV10": 68.4, "r²SCAN": 70.2, "PBEsol": 68.3, "LDA": 67.5}, "steepest_slope_as_a_field_there_and_back_MV_per_cm": {"r²SCAN+rVV10": [18.4, 19.1], "r²SCAN": [19.5, 20.2], "PBEsol": [19.4, 20.5], "LDA": [19.6]}, "reversed_state's_energy_meV_per_formula_unit": {"r²SCAN+rVV10": 0.8, "r²SCAN": 0.8, "PBEsol": 0.7, "LDA": 0.6}, "r²SCAN+rVV10": {"anions'_mean_travel_against_the_cations_A": 0.695, "effective_charge_of_an_anion_over_that_travel_e": -2.04, "images": {"charge_switched_uC_per_cm2": [0.0, 8.2, 19.2, 33.4, 50.3, 69.3, 87.9, 103.9, 117.5, 128.4, 136.7], "energy_meV_per_formula_unit": [0.0, 10.3, 44.9, 97.9, 142.6, 159.0, 143.6, 99.1, 46.0, 11.1, 0.8], "largest_force_left_eV_per_A": 0.07}}, "top": {"r²SCAN+rVV10": {"a_b_c_A": [5.25, 4.965, 4.978], "volume_per_cation_site_A3": 32.44, "by_element": {"Ca": {"coordination": 6.5, "bond_A": 2.299, "bader_charge_e": 1.58}, "Hf": {"coordination": 6.3, "bond_A": 2.118, "bader_charge_e": 2.72}, "Mo": {"coordination": 5.6, "bond_A": 1.922, "bader_charge_e": 2.84}, "O": {"coordination": 3.1, "bond_A": 2.1, "bader_charge_e": -1.34}}, "mean_anion_shifts_from_fluorite_A": {"tetragonal_along_a": 0.374, "polar_along_c": 0.627, "antipolar_along_c": 0.625}}, "gap_eV": {"r²SCAN+rVV10": 2.08, "HSE06": 3.06}}}}, "easiest_uniform_route": {"r²SCAN+rVV10": "by the tetragonal structure", "r²SCAN": "with the layers changing roles", "HSE06": "with the layers changing roles", "note": "r²SCAN+rVV10 counts the second band with the layers changing roles. The other methods have only the first bands."}, "lowest_free_path_found": {"search": "PET-MAD relaxed 14 paths, towards 3 reversed states. The one that was kept, by its r²SCAN+rVV10 top, began as the route by the tetragonal structure, taken as a moving front. It has 2 high summits in PET-MAD, of which r²SCAN+rVV10 refined 2. No path began from the second, lower band with the layers changing roles, which might have led to a lower one.", "barrier_meV_per_formula_unit": {"r²SCAN+rVV10": 46.5, "r²SCAN": 44.0, "PBEsol": 43.5, "LDA": 45.3, "HSE06": 34.9}, "r²SCAN+rVV10": {"barrier_eV_per_cell": 1.49, "barrier_over_the_lowest_uniform_one": 0.76, "rows_of_oxygen_at_the_top": {"under a fifth of the way": 0, "on their way": 7, "over four fifths of the way": 1}}, "top": {"r²SCAN+rVV10": {"a_b_c_A": [5.212, 5.066, 5.06], "volume_per_cation_site_A3": 33.4, "by_element": {"Ca": {"coordination": 7.5, "bond_A": 2.347, "bader_charge_e": 1.59}, "Hf": {"coordination": 6.5, "bond_A": 2.126, "bader_charge_e": 2.74}, "Mo": {"coordination": 4.2, "bond_A": 1.82, "bader_charge_e": 2.84}, "O": {"coordination": 3.2, "bond_A": 2.113, "bader_charge_e": -1.35}}, "mean_anion_shifts_from_fluorite_A": {"tetragonal_along_a": 0.293, "polar_along_c": -0.07, "antipolar_along_c": -0.068}}, "gap_eV": {"r²SCAN+rVV10": 2.62, "HSE06": 3.65}}}, "changes": {"from": "HfO2, stress-free", "the barrier to uniform reversal by the tetragonal structure, in meV per formula unit": {"r²SCAN+rVV10": -24.5, "r²SCAN": -27.9, "PBEsol": -21.9, "LDA": -19.9, "HSE06": -29.8, "methods_agree_on_the_sign": "yes"}, "the barrier to uniform reversal with the layers changing roles, in meV per formula unit": {"r²SCAN+rVV10": -16.8, "r²SCAN": -17.0, "PBEsol": -17.3, "HSE06": -18.2, "methods_agree_on_the_sign": "yes among these, but there is no value in LDA"}, "the barrier to uniform reversal across the cation planes, in meV per formula unit": {"r²SCAN+rVV10": -8.6, "r²SCAN": -9.9, "PBEsol": -11.5, "LDA": -10.9, "HSE06": -12.5, "methods_agree_on_the_sign": "yes"}, "the barrier on the lowest free path found, in meV per formula unit": {"methods_agree_on_the_sign": "yes", "note": "The two paths lead to different reversed states, by different routes, which the methods can rank differently."}, "the polarisation that reverses by the tetragonal structure, in μC/cm²": {"r²SCAN+rVV10": -0.5, "r²SCAN": -1.4, "PBEsol": -0.7, "LDA": -0.3, "methods_agree_on_the_sign": "too close to tell"}, "the polarisation that reverses across the cation planes, in μC/cm²": {"r²SCAN+rVV10": 0.2, "r²SCAN": 0.9, "PBEsol": 0.6, "LDA": 0.1, "methods_agree_on_the_sign": "too close to tell"}}, "r²SCAN+rVV10_structure_at_the_top_by_the_tetragonal_structure": {"cell_A": [[10.449, 0.0, 0.0], [0.0, 10.119, 0.0], [0.0, 0.0, 10.127]], "fractional_positions": {"Ca": "0.0060 0.9974 0.0116", "Hf": "0.0060 0.0022 0.5136; 0.9883 0.2435 0.2553; 0.0010 0.2503 0.7629; 0.9996 0.5003 0.0124; 0.9925 0.5072 0.5225; 0.9923 0.7464 0.2642; 0.0027 0.7502 0.7760; 0.2354 0.0047 0.2578; 0.2406 0.9979 0.7590; 0.2535 0.2401 0.9991; 0.2608 0.2378 0.5096; 0.2471 0.4981 0.7594; 0.2627 0.7535 0.0154; 0.2514 0.7435 0.5124; 0.5025 0.0056 0.0117; 0.5094 0.9964 0.5047; 0.4991 0.2424 0.2654; 0.4921 0.2405 0.7592; 0.5098 0.5082 0.0090; 0.5160 0.4945 0.5136; 0.5036 0.7540 0.2557; 0.4881 0.7440 0.7546; 0.7472 0.0071 0.2536; 0.7461 0.0023 0.7655; 0.7590 0.2435 0.0068; 0.7680 0.2439 0.5129; 0.7401 0.5054 0.2621; 0.7424 0.5081 0.7665; 0.7551 0.7568 0.0073; 0.7569 0.7551 0.5144", "Mo": "0.2381 0.4985 0.2626", "O": "0.1450 0.1373 0.1393; 0.1052 0.1387 0.3868; 0.1513 0.1217 0.6302; 0.1193 0.1402 0.8779; 0.0828 0.3878 0.1551; 0.1717 0.3916 0.3890; 0.0954 0.3786 0.6375; 0.1562 0.3893 0.8992; 0.1582 0.6186 0.1547; 0.0961 0.6354 0.4010; 0.1453 0.6286 0.6489; 0.1028 0.6368 0.9092; 0.1113 0.8640 0.1623; 0.1668 0.8967 0.4167; 0.0867 0.8841 0.6575; 0.1607 0.8764 0.8966; 0.3937 0.1407 0.1279; 0.3593 0.1070 0.3811; 0.3987 0.1124 0.6294; 0.3585 0.1105 0.8814; 0.3244 0.3830 0.1649; 0.4181 0.3482 0.4197; 0.3364 0.3498 0.6644; 0.4115 0.3572 0.9159; 0.4026 0.6340 0.1313; 0.3361 0.5993 0.3759; 0.3943 0.6112 0.6281; 0.3533 0.6147 0.8845; 0.3547 0.8832 0.1529; 0.4137 0.8417 0.4153; 0.3350 0.8525 0.6609; 0.4112 0.8564 0.9094; 0.6405 0.1391 0.1420; 0.6096 0.1304 0.3906; 0.6495 0.1376 0.6429; 0.6037 0.1415 0.8951; 0.5717 0.4020 0.1735; 0.6681 0.3880 0.4170; 0.5855 0.3952 0.6750; 0.6658 0.4014 0.9236; 0.6510 0.6372 0.1368; 0.5932 0.6265 0.3839; 0.6462 0.6338 0.6364; 0.6036 0.6410 0.8859; 0.5986 0.8917 0.1505; 0.6590 0.8832 0.3964; 0.5883 0.8856 0.6533; 0.6530 0.8978 0.9074; 0.8821 0.1232 0.1383; 0.8568 0.1122 0.3874; 0.9062 0.1357 0.6298; 0.8540 0.1280 0.8739; 0.8306 0.3638 0.1568; 0.9196 0.3596 0.4069; 0.8420 0.3802 0.6501; 0.9101 0.3623 0.9041; 0.9012 0.6124 0.1492; 0.8447 0.6142 0.3989; 0.8952 0.6326 0.6486; 0.8530 0.6139 0.8998; 0.8451 0.8604 0.1565; 0.9140 0.8592 0.4051; 0.8400 0.8881 0.6363; 0.8883 0.8621 0.8868"}}, "notes_on_the_results": {"doubts": ["In LDA the band with the layers changing roles settled on another way than in r²SCAN+rVV10, so its top (61.4 meV per formula unit) isn't counted as this route's barrier."]}, "run_times": ["tighter r²SCAN+rVV10 relaxations of the phases in our DFT code, 15 runs (96 atoms): 74 to 135 s each on 8 vCPUs (AMD EPYC 9755, Intel Xeon 6975P-C).", "one route's r²SCAN+rVV10 relaxations and elastic bands in our DFT code, with starts and steps from PET-MAD, 5 runs (96 atoms): 865 to 1,671 s each on 8 vCPUs (AMD EPYC 9755).", "a search for paths with PET-MAD, and its r²SCAN+rVV10 saddles in our DFT code, 2 runs (96 atoms): 1,186 to 1,268 s each on 16 vCPUs (Intel Xeon 6975P-C).", "r²SCAN+rVV10 single points in our DFT code, with a search for lower electronic states and Bader charges (96 atoms): 2,262 s on 8 vCPUs (AMD EPYC 9755).", "the phases, bands and saddle relaxed again in r²SCAN, in our DFT code, with steps from PET-MAD (96 atoms): 3,590 s on 8 vCPUs (AMD EPYC 9755).", "tighter r²SCAN relaxations of the phases in our DFT code (96 atoms): 364 s on 8 vCPUs (AMD EPYC 9755).", "r²SCAN single points in our DFT code, with a search for lower electronic states (96 atoms): 1,223 s on 8 vCPUs (AMD EPYC 9755).", "the phases, bands and saddle relaxed again in PBEsol, in our DFT code, with steps from PET-MAD (96 atoms): 2,081 s on 8 vCPUs (AMD EPYC 9755).", "tighter PBEsol relaxations of the phases in our DFT code (96 atoms): 371 s on 8 vCPUs (AMD EPYC 9755).", "PBEsol single points in our DFT code, with a search for lower electronic states (96 atoms): 281 s on 8 vCPUs (AMD EPYC 9755).", "the phases, bands and saddle relaxed again in LDA, in our DFT code, with steps from PET-MAD (96 atoms): 4,545 s on 8 vCPUs (AMD EPYC 9755).", "tighter LDA relaxations of the phases in our DFT code (96 atoms): 219 s on 8 vCPUs (AMD EPYC 9755).", "LDA single points in our DFT code, with a search for lower electronic states (96 atoms): 205 s on 8 vCPUs (AMD EPYC 9755).", "HSE06 single points in our DFT code, with a search for lower electronic states, 2 runs (96 atoms): 83 s each on one H100.", "r²SCAN+rVV10 single points in our DFT code, with a search for lower electronic states and Berry phases (96 atoms): 2,747 s on 8 vCPUs (AMD EPYC 9755).", "r²SCAN single points in our DFT code, with a search for lower electronic states and Berry phases (96 atoms): 3,016 s on 8 vCPUs (AMD EPYC 9755).", "PBEsol single points in our DFT code, with a search for lower electronic states and Berry phases (96 atoms): 868 s on 8 vCPUs (AMD EPYC 9755).", "LDA single points in our DFT code, with a search for lower electronic states and Berry phases (96 atoms): 911 s on 8 vCPUs (AMD EPYC 9755).", "r²SCAN+rVV10 single points in our DFT code, with a search for lower electronic states, 3 runs (96 atoms): 266 to 400 s each on 8 vCPUs (AMD EPYC 9755)."]}